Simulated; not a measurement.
{"formula": "CaCrMnP2", "space_group": "I-4m2", "property": "magnetic ground state among collinear orders", "method": {"name": "r²SCAN", "program": "dft", "known_error": "On metals of V to Ni other than oxides and halides in our tests, it told rightly whether a magnet has a net moment or is an antiferromagnet in 82 of 96, made strong magnets' net moments 14% too large on average, and gave moments to 13 of 22 that have no magnetic order. Its competing phases and elements may have used any of our builds. Put on one zero, their energies agreed within 0.13 meV per atom in nine of ten, but about one magnetic run in fifty ended in another state."}, "notes": ["The moments are spins alone, and a site's is that within a sphere whose radius is about 0.4 of its atom's shortest bond.", "r²SCAN puts the magnetic metals Cr, Fe and Co too low in energy beside many of their compounds, so one that has been made can seem unstable, most of all where that element is among its competing phases.", "Plain r²SCAN's moments in the antiferromagnetic metals that we tested were about right where the measured ones are large, but 1 to 2 μB too high where those are about 2 μB or less. Plain r²SCAN also gives moments, small or large, to many metals that have no magnetic order."], "caution": "Some of these results are doubtful; see the notes after them.", "structure": {"cell": {"a": 3.941, "c": 11.346}, "sites": [["Ca", "2a", 0, 0, 0], ["Cr", "2c", 0, 0.5, 0.25], ["Mn", "2d", 0, 0.5, 0.75], ["P", "4e", 0, 0, 0.3686]], "relaxed_in": "r²SCAN", "starting_structure": "a calculated one from the Alexandria database"}, "values": {"magnetic_order": "antiferromagnetic", "kind_of_order_is_decided_in_this_method": true, "net_moment_μB_per_formula_unit": 0.0, "site_moments_μB": {"Cr": [2.83, -2.83], "Mn": [3.4, -3.4], "P": [0.05, -0.05]}, "list_of_orders": [{"order": "the ground state's order (spins opposed in all of the Cr–Mn pairs at 2.79 Å and none at 5.67 Å)", "energy_meV_per_magnetic_atom": -287}, {"order": "Cr opposed to Mn (spins opposed in all of the Cr–Mn pairs at 2.79 Å and all at 5.67 Å)", "energy_meV_per_magnetic_atom": -257}, {"order": "spins opposed in half of the Cr–Mn pairs at 2.79 Å and none at 5.67 Å", "energy_meV_per_magnetic_atom": -31}, {"order": "spins opposed in none of the Cr–Mn pairs at 2.79 Å and all at 5.67 Å (1.8 μB on Cr)", "energy_meV_per_magnetic_atom": -1.0}, {"order": "parallel spins (1.9 μB on Cr)", "energy_meV_per_magnetic_atom": 0}]}, "ground_state": {"method": "r²SCAN", "program": "dft", "energy_above_hull_meV_per_atom": 29}, "notes_on_the_results": {"notes": ["By their coarse meshes of k-points, the list's energies can be several meV off.", "Spins are opposed in all of the Cr–Mn pairs at 2.79 Å and in none of the Cr–Cr pairs at 3.94 Å. The spins form alternating (100) layers, 2.0 Å apart.", "This is the lowest state found from 28 collinear starts. The list's distances and energies, per Cr or Mn atom, are from rougher runs with fewer k-points, on one structure close to the final one. With the two compared states relaxed and with the full k-points, this state lies 197 meV per Cr or Mn atom below parallel spins. The list leaves out further states, from +11.5 up."]}}